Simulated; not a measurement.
{"material": "amorphous SiO₂/largely crystalline HfO₂ with an oxide layer of 75% Ga and 25% Sm", "family": "dipole layers between amorphous silica and largely crystalline hafnia", "design": {"dopant": "Ga", "codopant": "Sm", "share": 25}, "added_cations_1e14_per_cm2": {"Ga": 5.44, "Sm": 1.81}, "method": "Learned potentials made this structure. NEP89 quenched the two films, and PET-MAD relaxed them, and then, with every mass set to 25 u, melted the middle of the stack at 5000 K, held it at 3200 K for 4.5 ps, cooled it to 1400 K in 9 ps and then to 100 K, and relaxed it. r²SCAN in our DFT code at 500 eV (PAW, Γ point, dipole correction) then relaxed it for up to 12 steps, towards 0.12 eV/Å. Atoms tagged 0 stayed where the potentials put them, and those tagged 2 moved as one body. The undoped stacks' and crystalline oxides' values were calculated beforehand in our DFT code, with the same PAW files. A threshold shift is the vacuum step of a blank, which is the same stack with a layer of HfO₂, less this stack's. The learned potential is poor for open 4f shells, so it melted Y in place of Sm, and only the DFT relaxation tells the two apart. There Sm is trivalent, with its 4f electrons held in the core, so their levels are left out of the gap.", "check_against_measurements": "This method missed its check: for six elements, differences between mean shifts were 0.32 V off, where 0.25 was allowed and predicting no change gives 0.44. That supports a large change's direction, and not its size. The other quantities are unchecked. No measured shift was compared for Ga. No measured shift was compared for Sm.", "limits": "There is no silicon channel, gate metal or fixed charge, and the layer was put at the interface by hand. The potentials have no explicit long-range electrostatics. PET-MAD's energies favour large dipoles more than r²SCAN's do, so it probably exaggerates differences between layers. The slab's free faces can set its gap. The melt's height is fixed by an assumed volume for each oxide, which the added thickness mostly repeats.", "note": "This is one small glass. Its step scatters from glass to glass by 0.6 to 1.2 V, depending on the layer, so only the mean of many is a prediction. A state's shares are as our DFT code divides it among the atoms, and another division would give other shares.", "caution": "Some of these results are doubtful; see the notes after them.", "zero_of_the_shifts": "The blank only adds HfO₂ to HfO₂, which should shift nothing, yet its vacuum step lies 0.26 ± 0.05 V from that of the stack with no layer, for an unknown cause. So the zero of these shifts is unsure by about that much, and those from the blank were mostly more negative than the measured ones. This layer's mean shift is negative from the blank and positive from the stack with no layer, so the calculation doesn't show which way it moves a threshold.", "threshold_shift_of_all_cells_V": {"mean": -0.118, "standard_error": 0.086, "cells": 127, "mean_from_the_stack_with_no_layer": 0.145}, "r2SCAN": {"vacuum_step_hafnia_less_silica_eV": -2.299, "slab_gap_eV": 3.872, "highest_filled_state_shares": {"O": 0.96, "Si": 0.02, "Hf": 0.0, "Ga": 0.02, "Sm": 0.0}, "lowest_empty_state_shares": {"O": 0.4, "Si": 0.0, "Hf": 0.6, "Ga": 0.0, "Sm": 0.0}, "threshold_shift_V": 0.779, "largest_force_left_eV_per_angstrom": 0.075, "dopants": {"Ga": {"effective_coordination_number": 4.12, "oxygen_bond_angstrom": 1.87, "share_of_its_oxygens_on_Si": 0.52, "share_of_its_oxygens_on_Hf": 0.43}, "Sm": {"effective_coordination_number": 5.45, "oxygen_bond_angstrom": 2.338, "share_of_its_oxygens_on_Si": 0.44, "share_of_its_oxygens_on_Hf": 0.44}}, "Si_O_Si_bridges": 41, "oxygens_on_one_Si": 14, "O_O_bonds": 0}, "structure_from_the_learned_potentials": {"cell_angstrom": [10.5, 10.5, 29.0], "elements": "O Si O Si O O O Si O O Si Si O O Si Si O Si O Si O O O O O O Si O O Si Si O Si O O O O O O O O O Si O Si Si Si Si O O O O O O O O Si Si O O O O Si Si O O Si O O O O Si O O Hf O Hf O O O O O O O Hf Hf O Hf O O O O O O O O O O O Hf O Hf O O O Hf Hf O Hf O Hf O O O O Hf O O O O O Hf Hf Hf O Hf O Hf O O O O O Hf Hf O Hf Hf Hf O Hf O Hf O O Ga O O O O Sm O Ga O Ga Ga O O Ga O O Sm Ga O", "tags": "10011010111001110001011000111001110010000001100101111000100010110011111012112111111111122212211122222221211122212221212122211111222121122221112211111111111111111111", "positions_angstrom": [[6.162, 10.331, 13.668], [8.084, 5.656, 6.678], [2.458, 1.23, 7.875], [1.552, 1.94, 11.066], [4.004, 6.567, 10.1], [4.621, 7.228, 5.584], [2.259, 2.991, 9.999], [8.967, 0.831, 7.263], [4.951, 6.656, 12.444], [3.944, 9.093, 11.501], [6.246, 2.698, 11.229], [7.81, 8.662, 6.88], [7.625, 8.585, 8.513], [8.404, 6.901, 10.584], [4.631, 7.656, 11.165], [6.665, 9.25, 9.683], [8.011, 5.58, 8.307], [2.859, 3.557, 5.846], [8.404, 7.239, 6.352], [8.335, 7.138, 12.16], [5.014, 1.647, 7.321], [8.631, 0.364, 13.197], [0.07, 2.446, 11.463], [6.356, 9.006, 6.248], [0.539, 3.223, 8.043], [4.599, 8.04, 8.047], [7.38, 10.034, 12.599], [9.31, 4.457, 10.316], [7.481, 5.882, 12.798], [5.016, 5.669, 5.998], [3.93, 6.607, 8.473], [6.032, 7.995, 10.44], [1.224, 7.386, 9.336], [5.738, 4.243, 11.517], [9.648, 1.973, 6.314], [4.716, 5.544, 7.576], [9.95, 9.493, 11.045], [10.43, 6.488, 9.031], [6.643, 5.344, 5.914], [5.637, 10.237, 8.837], [2.336, 6.854, 8.231], [2.965, 3.714, 7.457], [6.07, 1.26, 8.468], [7.851, 2.75, 11.683], [5.905, 5.35, 12.697], [10.417, 3.417, 6.524], [4.815, 8.59, 6.518], [9.76, 0.16, 14.347], [9.85, 0.458, 8.557], [7.185, 10.209, 10.955], [10.057, 7.793, 17.88], [2.57, 1.568, 12.234], [1.41, 7.158, 10.954], [3.967, 4.629, 5.251], [7.546, 1.38, 7.821], [0.984, 8.976, 9.123], [5.04, 0.338, 14.769], [3.644, 0.997, 6.733], [3.87, 9.921, 6.302], [9.304, 4.615, 6.294], [1.338, 0.613, 10.22], [1.226, 3.705, 5.542], [9.043, 5.843, 9.53], [9.324, 3.48, 11.618], [8.76, 9.914, 6.475], [3.258, 1.998, 5.486], [0.141, 10.167, 9.738], [3.657, 10.302, 13.993], [6.075, 2.362, 9.65], [9.805, 4.345, 12.909], [1.688, 6.344, 17.772], [2.073, 2.758, 8.409], [3.731, 7.577, 17.798], [3.251, 9.054, 21.928], [8.607, 3.748, 18.348], [8.506, 2.591, 20.115], [1.498, 7.939, 22.213], [4.956, 7.828, 20.084], [6.762, 8.21, 18.022], [5.316, 0.105, 19.3], [6.703, 2.883, 18.183], [10.437, 4.571, 19.137], [4.953, 2.494, 20.129], [3.422, 2.168, 18.044], [3.384, 1.048, 19.601], [3.363, 6.462, 19.455], [4.108, 4.429, 16.522], [10.249, 0.026, 23.316], [8.498, 4.124, 23.742], [4.996, 4.123, 23.749], [5.302, 5.448, 19.169], [8.5, 1.318, 23.691], [1.501, 9.378, 23.74], [8.554, 7.672, 20.173], [8.164, 5.631, 18.76], [0.598, 9.982, 18.929], [10.248, 9.054, 21.927], [8.497, 9.376, 23.742], [4.998, 6.566, 23.692], [3.25, 5.274, 23.318], [10.246, 1.276, 21.731], [3.251, 0.023, 23.319], [1.496, 6.568, 23.685], [1.839, 9.089, 16.113], [1.494, 1.319, 23.688], [10.039, 0.88, 19.599], [10.154, 6.557, 19.494], [1.344, 3.518, 16.845], [6.749, 0.024, 23.318], [3.251, 3.804, 21.927], [8.497, 2.688, 22.216], [8.239, 0.107, 19.176], [6.745, 3.805, 21.928], [3.25, 1.277, 21.736], [4.999, 9.375, 23.745], [2.101, 5.201, 16.14], [6.743, 6.528, 21.736], [5.217, 10.032, 16.174], [6.746, 9.055, 21.926], [1.481, 2.145, 19.999], [10.248, 6.526, 21.732], [8.497, 7.939, 22.216], [6.747, 5.273, 23.32], [1.626, 8.538, 17.913], [2.961, 4.503, 19.176], [8.49, 8.476, 16.867], [9.821, 7.076, 12.825], [4.924, 9.16, 17.933], [1.501, 4.126, 23.742], [3.25, 6.527, 21.734], [5.002, 1.318, 23.694], [8.97, 3.855, 16.345], [8.5, 6.565, 23.686], [4.732, 3.679, 18.291], [6.74, 6.854, 19.592], [10.25, 3.802, 21.927], [4.998, 7.937, 22.217], [1.5, 2.688, 22.214], [10.25, 5.274, 23.315], [8.178, 7.069, 15.698], [6.801, 1.381, 19.642], [1.524, 7.475, 20.012], [4.998, 2.687, 22.219], [6.747, 1.279, 21.734], [9.979, 2.104, 18.0], [1.446, 3.522, 18.746], [10.396, 1.573, 14.815], [1.938, 7.775, 13.339], [5.793, 4.645, 14.135], [0.557, 5.682, 15.022], [8.88, 5.344, 14.695], [5.33, 1.612, 11.985], [3.96, 0.363, 12.128], [4.903, 1.927, 14.993], [0.522, 8.461, 12.172], [4.399, 3.673, 14.789], [0.506, 9.858, 13.62], [7.621, 8.44, 12.742], [2.144, 9.255, 14.377], [2.842, 4.587, 14.234], [9.117, 9.898, 15.643], [1.324, 5.694, 12.937], [10.338, 2.579, 16.244], [3.084, 9.836, 18.645]]}, "structure_after_r2SCAN": {"cell_angstrom": [10.5, 10.5, 29.0], "elements": "O Si O Si O O O Si O O Si Si O O Si Si O Si O Si O O O O O O Si O O Si Si O Si O O O O O O O O O Si O Si Si Si Si O O O O O O O O Si Si O O O O Si Si O O Si O O O O Si O O Hf O Hf O O O O O O O Hf Hf O Hf O O O O O O O O O O O Hf O Hf O O O Hf Hf O Hf O Hf O O O O Hf O O O O O Hf Hf Hf O Hf O Hf O O O O O Hf Hf O Hf Hf Hf O Hf O Hf O O Ga O O O O Sm O Ga O Ga Ga O O Ga O O Sm Ga O", "tags": "10011010111001110001011000111001110010000001100101111000100010110011111012112111111111122212211122222221211122212221212122211111222121122221112211111111111111111111", "positions_angstrom": [[6.193, 10.283, 13.604], [8.084, 5.656, 6.678], [2.458, 1.23, 7.875], [1.564, 1.921, 11.057], [4.024, 6.561, 10.099], [4.621, 7.228, 5.584], [2.264, 2.989, 10.001], [8.967, 0.831, 7.263], [4.971, 6.646, 12.444], [3.95, 9.092, 11.494], [6.255, 2.7, 11.217], [7.81, 8.662, 6.88], [7.625, 8.585, 8.513], [8.408, 6.89, 10.562], [4.644, 7.654, 11.166], [6.67, 9.253, 9.675], [8.011, 5.58, 8.307], [2.859, 3.557, 5.846], [8.404, 7.239, 6.352], [8.369, 7.12, 12.134], [5.014, 1.647, 7.321], [8.671, 0.333, 13.189], [0.087, 2.443, 11.445], [6.356, 9.006, 6.248], [0.539, 3.223, 8.043], [4.599, 8.04, 8.047], [7.431, 10.008, 12.561], [9.326, 4.442, 10.293], [7.499, 5.882, 12.773], [5.016, 5.669, 5.998], [3.93, 6.607, 8.473], [6.043, 8.007, 10.448], [1.222, 7.391, 9.311], [5.751, 4.247, 11.493], [9.648, 1.973, 6.314], [4.716, 5.544, 7.576], [9.968, 9.475, 11.047], [10.43, 6.488, 9.031], [6.643, 5.344, 5.914], [5.637, 10.237, 8.837], [2.336, 6.854, 8.231], [2.965, 3.714, 7.457], [6.07, 1.26, 8.468], [7.859, 2.739, 11.66], [5.935, 5.343, 12.676], [10.417, 3.417, 6.524], [4.815, 8.59, 6.518], [9.843, 0.134, 14.289], [9.85, 0.458, 8.557], [7.217, 10.216, 10.931], [10.148, 7.669, 17.798], [2.584, 1.551, 12.225], [1.429, 7.148, 10.914], [3.967, 4.629, 5.251], [7.546, 1.38, 7.821], [0.984, 8.976, 9.123], [5.102, 0.24, 14.737], [3.644, 0.997, 6.733], [3.87, 9.921, 6.302], [9.304, 4.615, 6.294], [1.345, 0.603, 10.21], [1.226, 3.705, 5.542], [9.05, 5.832, 9.519], [9.33, 3.465, 11.594], [8.76, 9.914, 6.475], [3.258, 1.998, 5.486], [0.138, 10.163, 9.738], [3.689, 10.285, 13.977], [6.06, 2.361, 9.647], [9.807, 4.325, 12.881], [1.633, 6.095, 17.782], [2.073, 2.758, 8.409], [3.772, 7.239, 17.616], [3.362, 8.721, 21.768], [8.712, 3.489, 18.219], [8.614, 2.25, 19.958], [1.61, 7.607, 22.053], [5.045, 7.525, 19.928], [6.838, 7.981, 17.938], [5.43, -0.19, 19.109], [6.809, 2.608, 18.048], [10.532, 4.283, 19.045], [5.066, 2.175, 19.969], [3.484, 1.903, 17.904], [3.486, 0.759, 19.442], [3.459, 6.172, 19.339], [4.227, 4.269, 16.455], [10.36, -0.306, 23.156], [8.609, 3.792, 23.582], [5.108, 3.791, 23.589], [5.405, 5.156, 19.039], [8.612, 0.986, 23.531], [1.612, 9.046, 23.58], [8.664, 7.378, 20.02], [8.273, 5.361, 18.587], [0.758, 9.779, 18.842], [10.359, 8.722, 21.767], [8.609, 9.044, 23.582], [5.11, 6.234, 23.532], [3.361, 4.941, 23.158], [10.357, 0.944, 21.571], [3.362, -0.309, 23.159], [1.607, 6.236, 23.525], [1.97, 8.9, 16.039], [1.606, 0.987, 23.528], [10.17, 0.67, 19.421], [10.302, 6.282, 19.307], [1.485, 3.399, 16.692], [6.86, -0.308, 23.158], [3.362, 3.472, 21.767], [8.608, 2.356, 22.056], [8.378, -0.136, 18.776], [6.856, 3.473, 21.768], [3.362, 0.945, 21.576], [5.11, 9.042, 23.585], [2.239, 5.107, 16.056], [6.855, 6.195, 21.576], [5.292, 9.853, 16.094], [6.858, 8.723, 21.766], [1.591, 1.886, 19.866], [10.36, 6.194, 21.572], [8.609, 7.607, 22.056], [6.858, 4.941, 23.16], [1.709, 8.291, 17.808], [3.062, 4.224, 19.057], [8.611, 8.587, 16.931], [9.849, 7.041, 12.802], [4.994, 8.842, 17.771], [1.613, 3.794, 23.582], [3.361, 6.195, 21.574], [5.113, 0.985, 23.534], [9.071, 3.689, 16.256], [8.611, 6.233, 23.526], [4.831, 3.407, 18.151], [6.855, 6.575, 19.424], [10.361, 3.47, 21.767], [5.11, 7.605, 22.057], [1.612, 2.356, 22.054], [10.361, 4.942, 23.155], [8.274, 7.252, 15.673], [6.905, 1.074, 19.442], [1.638, 7.236, 19.919], [5.109, 2.354, 22.059], [6.858, 0.947, 21.574], [10.193, 1.919, 17.844], [1.547, 3.254, 18.584], [10.546, 1.551, 14.618], [2.01, 7.696, 13.274], [5.855, 4.609, 14.105], [0.692, 5.612, 14.986], [8.921, 5.4, 14.717], [5.336, 1.635, 12.002], [3.986, 0.364, 12.113], [5.028, 1.824, 15.03], [0.556, 8.404, 12.138], [4.505, 3.548, 14.711], [0.547, 9.749, 13.599], [7.666, 8.424, 12.711], [2.214, 9.164, 14.304], [2.952, 4.456, 14.174], [9.261, 9.99, 15.673], [1.415, 5.56, 12.8], [10.486, 2.485, 16.083], [3.208, 9.514, 18.558]]}, "notes_on_the_results": {"known_limit": "Where our DFT code holds a lanthanide's 4f shell in the core, it uses pslibrary's PAW files with an added f projector. That projector was set by agreement with VASP, so a repeat in VASP isn't wholly independent. "}, "run_times": ["melt and quench of 2 cells with the learned potential PET-MAD, 64 runs (164 atoms): 2,119 to 5,181 s each on 4 vCPUs (AMD EPYC, Intel Xeon).", "r²SCAN relaxation in our DFT code, 128 runs (164 atoms): 123 to 855 s each on 16 vCPUs (AMD EPYC, Intel Xeon).", "HSE06 single point in our DFT code, 4 runs (164 atoms): 440 to 937 s each on 16 vCPUs (AMD EPYC, Intel Xeon)."]}